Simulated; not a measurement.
{"formula": "K2Mo2O5(C2O4)2·2H2O", "space_group": "P2_1/c", "property": "infrared spectrum", "method": {"name": "r²SCAN+U+rVV10 (U = 2.7 eV on Mo), from the harmonic vibrations at Γ and the Born charges, with the response to a field in r²SCAN+U (U = 2.7 eV on Mo)", "program": "dft", "known_error": "In our tests of r²SCAN on 200 measured infrared and Raman lines of 41 crystals, half of the frequencies were within 1.6% and nine in ten within 7%, soft ones worst, but no intensity was compared with a measurement."}, "notes": ["By symmetry, the optical modes are 39Ag + 39Bg, seen in Raman spectra alone; and 41Au + 40Bu, seen in infrared spectra alone.", "Only a few kinds of bond are examined in naming a mode's motion, so it may also stretch others.", "The lines are at their harmonic, transverse frequencies. Stability away from Γ wasn't calculated. Intensities are areas, averaged over directions and for a mole of the formula as it's written. A relative one has the largest as 100, and is null where symmetry forbids the line. Brackets give the direction of the field that is absorbed. Only the main shares of the kinetic energy are given.", "Harmonic stretches of bonds to H lie several per cent above the real ones.", "The remaining notes are on the crystal's structure and ground state.", "In our tests on oxides, the gap in r²SCAN with a U missed measured ones by 0.5 eV on average, and was about as often too wide as too narrow."], "values": {"infrared_active_lines": 81, "strongest_line_cm-1": 3406, "its_intensity_km_per_mol": 3644, "total_intensity_km_per_mol": 24071, "highest_polar_longitudinal_frequency_cm-1": 3437, "lines": [{"frequency_cm-1": 36, "symmetry": "Au (∥ b)", "relative_intensity": 0, "raman_active": false, "kinetic_energy": "O 48%, Mo 34%"}, {"frequency_cm-1": 43, "symmetry": "Bu (⊥ b)", "relative_intensity": 0, "raman_active": false, "kinetic_energy": "O 61%, Mo 31%"}, {"frequency_cm-1": 47, "symmetry": "Au (∥ b)", "relative_intensity": 0, "raman_active": false, "kinetic_energy": "O 73%, Mo 17%"}, {"frequency_cm-1": 51, "symmetry": "Ag", "relative_intensity": null, "raman_active": true, "kinetic_energy": "O 52%, Mo 28%"}, {"frequency_cm-1": 53, "symmetry": "Au (∥ b)", "relative_intensity": 0, "raman_active": false, "kinetic_energy": "O 53%, Mo 31%"}, {"frequency_cm-1": 60, "symmetry": "Ag", "relative_intensity": null, "raman_active": true, "kinetic_energy": "O 45%, Mo 24%, K 22%"}, {"frequency_cm-1": 62, "symmetry": "Bu (⊥ b)", "relative_intensity": 0, "raman_active": false, "kinetic_energy": "O 72%"}, {"frequency_cm-1": 70, "symmetry": "Bg", "relative_intensity": null, "raman_active": true, "kinetic_energy": "O 53%, Mo 32%"}, {"frequency_cm-1": 79, "symmetry": "Bg", "relative_intensity": null, "raman_active": true, "kinetic_energy": "O 37%, K 29%, Mo 29%"}, {"frequency_cm-1": 80, "symmetry": "Au (∥ b)", "relative_intensity": 0, "raman_active": false, "kinetic_energy": "O 65%, K 15%"}, {"frequency_cm-1": 81, "symmetry": "Ag", "relative_intensity": null, "raman_active": true, "kinetic_energy": "O 61%"}, {"frequency_cm-1": 87, "symmetry": "Ag", "relative_intensity": null, "raman_active": true, "kinetic_energy": "O 77%, C 19%", "motion": "shifts CO₂ groups"}, {"frequency_cm-1": 91, "symmetry": "Bu (⊥ b)", "relative_intensity": 0, "raman_active": false, "kinetic_energy": "O 72%"}, {"frequency_cm-1": 93, "symmetry": "Bg", "relative_intensity": null, "raman_active": true, "kinetic_energy": "O 65%, K 16%"}, {"frequency_cm-1": 96, "symmetry": "Au (∥ b)", "relative_intensity": 0, "raman_active": false, "kinetic_energy": "O 60%, K 38%"}, {"frequency_cm-1": 99, "symmetry": "Bg", "relative_intensity": null, "raman_active": true, "kinetic_energy": "O 58%"}, {"frequency_cm-1": 103, "symmetry": "Bu (⊥ b)", "relative_intensity": 0, "raman_active": false, "kinetic_energy": "O 56%, K 38%"}, {"frequency_cm-1": 107, "symmetry": "Ag", "relative_intensity": null, "raman_active": true, "kinetic_energy": "O 59%, K 28%"}, {"frequency_cm-1": 111, "symmetry": "Bu (⊥ b)", "relative_intensity": 1, "raman_active": false, "kinetic_energy": "O 74%, K 18%"}, {"frequency_cm-1": 115, "symmetry": "Au (∥ b)", "relative_intensity": 3, "raman_active": false, "kinetic_energy": "K 51%, O 41%"}, {"frequency_cm-1": 115, "symmetry": "Bg", "relative_intensity": null, "raman_active": true, "kinetic_energy": "O 52%, K 31%"}, {"frequency_cm-1": 124, "symmetry": "Ag", "relative_intensity": null, "raman_active": true, "kinetic_energy": "K 64%, O 28%"}, {"frequency_cm-1": 124, "symmetry": "Ag", "relative_intensity": null, "raman_active": true, "kinetic_energy": "K 70%, O 24%"}, {"frequency_cm-1": 125, "symmetry": "Bu (⊥ b)", "relative_intensity": 1, "raman_active": false, "kinetic_energy": "O 69%, K 17%"}, {"frequency_cm-1": 127, "symmetry": "Au (∥ b)", "relative_intensity": 0, "raman_active": false, "kinetic_energy": "O 72%"}, {"frequency_cm-1": 129, "symmetry": "Bg", "relative_intensity": null, "raman_active": true, "kinetic_energy": "K 87%"}, {"frequency_cm-1": 130, "symmetry": "Bu (⊥ b)", "relative_intensity": 2, "raman_active": false, "kinetic_energy": "K 70%, O 24%"}, {"frequency_cm-1": 132, "symmetry": "Bg", "relative_intensity": null, "raman_active": true, "kinetic_energy": "O 48%, K 48%"}, {"frequency_cm-1": 135, "symmetry": "Au (∥ b)", "relative_intensity": 0, "raman_active": false, "kinetic_energy": "K 75%, O 21%"}, {"frequency_cm-1": 138, "symmetry": "Ag", "relative_intensity": null, "raman_active": true, "kinetic_energy": "K 51%, O 42%"}, {"frequency_cm-1": 139, "symmetry": "Bu (⊥ b)", "relative_intensity": 3, "raman_active": false, "kinetic_energy": "K 50%, O 43%"}, {"frequency_cm-1": 141, "symmetry": "Bg", "relative_intensity": null, "raman_active": true, "kinetic_energy": "O 59%, K 30%"}, {"frequency_cm-1": 145, "symmetry": "Au (∥ b)", "relative_intensity": 0, "raman_active": false, "kinetic_energy": "O 58%, K 31%"}, {"frequency_cm-1": 148, "symmetry": "Ag", "relative_intensity": null, "raman_active": true, "kinetic_energy": "O 63%, K 23%"}, {"frequency_cm-1": 148, "symmetry": "Au (∥ b)", "relative_intensity": 0, "raman_active": false, "kinetic_energy": "O 57%, K 35%"}, {"frequency_cm-1": 152, "symmetry": "Bu (⊥ b)", "relative_intensity": 0, "raman_active": false, "kinetic_energy": "K 60%, O 33%"}, {"frequency_cm-1": 155, "symmetry": "Bg", "relative_intensity": null, "raman_active": true, "kinetic_energy": "O 72%, K 16%", "motion": "shifts CO₂ groups"}, {"frequency_cm-1": 174, "symmetry": "Bg", "relative_intensity": null, "raman_active": true, "kinetic_energy": "O 88%"}, {"frequency_cm-1": 180, "symmetry": "Ag", "relative_intensity": null, "raman_active": true, "kinetic_energy": "O 94%"}, {"frequency_cm-1": 180, "symmetry": "Au (∥ b)", "relative_intensity": 5, "raman_active": false, "kinetic_energy": "O 79%"}, {"frequency_cm-1": 180, "symmetry": "Bu (⊥ b)", "relative_intensity": 1, "raman_active": false, "kinetic_energy": "O 83%"}, {"frequency_cm-1": 191, "symmetry": "Au (∥ b)", "relative_intensity": 0, "raman_active": false, "kinetic_energy": "O 87%"}, {"frequency_cm-1": 192, "symmetry": "Bg", "relative_intensity": null, "raman_active": true, "kinetic_energy": "O 91%"}, {"frequency_cm-1": 197, "symmetry": "Ag", "relative_intensity": null, "raman_active": true, "kinetic_energy": "O 86%"}, {"frequency_cm-1": 198, "symmetry": "Au (∥ b)", "relative_intensity": 2, "raman_active": false, "kinetic_energy": "O 81%"}, {"frequency_cm-1": 200, "symmetry": "Bu (⊥ b)", "relative_intensity": 2, "raman_active": false, "kinetic_energy": "O 78%, Mo 18%"}, {"frequency_cm-1": 202, "symmetry": "Bg", "relative_intensity": null, "raman_active": true, "kinetic_energy": "O 67%, Mo 22%"}, {"frequency_cm-1": 205, "symmetry": "Bu (⊥ b)", "relative_intensity": 0, "raman_active": false, "kinetic_energy": "O 91%"}, {"frequency_cm-1": 205, "symmetry": "Ag", "relative_intensity": null, "raman_active": true, "kinetic_energy": "O 77%"}, {"frequency_cm-1": 229, "symmetry": "Bg", "relative_intensity": null, "raman_active": true, "kinetic_energy": "O 63%, Mo 26%"}, {"frequency_cm-1": 234, "symmetry": "Ag", "relative_intensity": null, "raman_active": true, "kinetic_energy": "O 60%, Mo 27%"}, {"frequency_cm-1": 244, "symmetry": "Ag", "relative_intensity": null, "raman_active": true, "kinetic_energy": "O 86%"}, {"frequency_cm-1": 248, "symmetry": "Bu (⊥ b)", "relative_intensity": 8, "raman_active": false, "kinetic_energy": "O 73%, Mo 17%"}, {"frequency_cm-1": 250, "symmetry": "Bg", "relative_intensity": null, "raman_active": true, "kinetic_energy": "O 85%"}, {"frequency_cm-1": 253, "symmetry": "Au (∥ b)", "relative_intensity": 0, "raman_active": false, "kinetic_energy": "O 73%, Mo 18%"}, {"frequency_cm-1": 271, "symmetry": "Bu (⊥ b)", "relative_intensity": 0, "raman_active": false, "kinetic_energy": "O 80%"}, {"frequency_cm-1": 272, "symmetry": "Au (∥ b)", "relative_intensity": 0, "raman_active": false, "kinetic_energy": "O 82%"}, {"frequency_cm-1": 275, "symmetry": "Ag", "relative_intensity": null, "raman_active": true, "kinetic_energy": "O 88%", "motion": "shifts H₂O groups"}, {"frequency_cm-1": 280, "symmetry": "Bg", "relative_intensity": null, "raman_active": true, "kinetic_energy": "O 82%"}, {"frequency_cm-1": 284, "symmetry": "Bu (⊥ b)", "relative_intensity": 0, "raman_active": false, "kinetic_energy": "O 87%"}, {"frequency_cm-1": 293, "symmetry": "Au (∥ b)", "relative_intensity": 2, "raman_active": false, "kinetic_energy": "O 88%"}, {"frequency_cm-1": 294, "symmetry": "Ag", "relative_intensity": null, "raman_active": true, "kinetic_energy": "O 89%"}, {"frequency_cm-1": 299, "symmetry": "Ag", "relative_intensity": null, "raman_active": true, "kinetic_energy": "O 72%, Mo 17%"}, {"frequency_cm-1": 300, "symmetry": "Bg", "relative_intensity": null, "raman_active": true, "kinetic_energy": "O 84%"}, {"frequency_cm-1": 305, "symmetry": "Bu (⊥ b)", "relative_intensity": 0, "raman_active": false, "kinetic_energy": "O 78%"}, {"frequency_cm-1": 308, "symmetry": "Au (∥ b)", "relative_intensity": 0, "raman_active": false, "kinetic_energy": "O 77%"}, {"frequency_cm-1": 309, "symmetry": "Bg", "relative_intensity": null, "raman_active": true, "kinetic_energy": "O 86%"}, {"frequency_cm-1": 333, "symmetry": "Bu (⊥ b)", "relative_intensity": 5, "raman_active": false, "kinetic_energy": "O 84%"}, {"frequency_cm-1": 337, "symmetry": "Au (∥ b)", "relative_intensity": 3, "raman_active": false, "kinetic_energy": "O 82%, Mo 16%"}, {"frequency_cm-1": 350, "symmetry": "Au (∥ b)", "relative_intensity": 1, "raman_active": false, "kinetic_energy": "O 92%"}, {"frequency_cm-1": 352, "symmetry": "Bu (⊥ b)", "relative_intensity": 0, "raman_active": false, "kinetic_energy": "O 92%"}, {"frequency_cm-1": 354, "symmetry": "Bg", "relative_intensity": null, "raman_active": true, "kinetic_energy": "O 81%"}, {"frequency_cm-1": 363, "symmetry": "Ag", "relative_intensity": null, "raman_active": true, "kinetic_energy": "O 71%, Mo 23%"}, {"frequency_cm-1": 372, "symmetry": "Au (∥ b)", "relative_intensity": 0, "raman_active": false, "kinetic_energy": "O 90%"}, {"frequency_cm-1": 372, "symmetry": "Ag", "relative_intensity": null, "raman_active": true, "kinetic_energy": "Mo 53%, O 46%"}, {"frequency_cm-1": 373, "symmetry": "Bu (⊥ b)", "relative_intensity": 5, "raman_active": false, "kinetic_energy": "O 81%, Mo 16%"}, {"frequency_cm-1": 379, "symmetry": "Bu (⊥ b)", "relative_intensity": 0, "raman_active": false, "kinetic_energy": "O 92%"}, {"frequency_cm-1": 381, "symmetry": "Bg", "relative_intensity": null, "raman_active": true, "kinetic_energy": "Mo 56%, O 41%"}, {"frequency_cm-1": 386, "symmetry": "Bg", "relative_intensity": null, "raman_active": true, "kinetic_energy": "O 82%, Mo 16%"}, {"frequency_cm-1": 386, "symmetry": "Ag", "relative_intensity": null, "raman_active": true, "kinetic_energy": "O 87%"}, {"frequency_cm-1": 394, "symmetry": "Au (∥ b)", "relative_intensity": 0, "raman_active": false, "kinetic_energy": "O 89%"}, {"frequency_cm-1": 412, "symmetry": "Ag", "relative_intensity": null, "raman_active": true, "kinetic_energy": "O 79%"}, {"frequency_cm-1": 413, "symmetry": "Au (∥ b)", "relative_intensity": 2, "raman_active": false, "kinetic_energy": "O 82%", "motion": "shifts H₂O groups"}, {"frequency_cm-1": 426, "symmetry": "Bu (⊥ b)", "relative_intensity": 3, "raman_active": false, "kinetic_energy": "O 78%"}, {"frequency_cm-1": 429, "symmetry": "Bg", "relative_intensity": null, "raman_active": true, "kinetic_energy": "O 74%"}, {"frequency_cm-1": 470, "symmetry": "Bu (⊥ b)", "relative_intensity": 3, "raman_active": false, "kinetic_energy": "C 62%, O 37%", "motion": "turns CO₂ groups"}, {"frequency_cm-1": 473, "symmetry": "Au (∥ b)", "relative_intensity": 0, "raman_active": false, "kinetic_energy": "C 66%, O 33%", "motion": "turns CO₂ groups"}, {"frequency_cm-1": 474, "symmetry": "Ag", "relative_intensity": null, "raman_active": true, "kinetic_energy": "C 66%, O 33%", "motion": "turns CO₂ groups"}, {"frequency_cm-1": 484, "symmetry": "Bg", "relative_intensity": null, "raman_active": true, "kinetic_energy": "C 60%, O 37%", "motion": "turns CO₂ groups"}, {"frequency_cm-1": 531, "symmetry": "Bu (⊥ b)", "relative_intensity": 8, "raman_active": false, "kinetic_energy": "O 89%", "motion": "shifts CO₂ groups"}, {"frequency_cm-1": 534, "symmetry": "Au (∥ b)", "relative_intensity": 2, "raman_active": false, "kinetic_energy": "O 89%", "motion": "shifts CO₂ groups"}, {"frequency_cm-1": 539, "symmetry": "Bg", "relative_intensity": null, "raman_active": true, "kinetic_energy": "O 88%", "motion": "shifts CO₂ groups"}, {"frequency_cm-1": 542, "symmetry": "Ag", "relative_intensity": null, "raman_active": true, "kinetic_energy": "O 88%", "motion": "shifts CO₂ groups"}, {"frequency_cm-1": 599, "symmetry": "Bg", "relative_intensity": null, "raman_active": true, "kinetic_energy": "O 83%, C 17%", "motion": "turns CO₂ groups"}, {"frequency_cm-1": 600, "symmetry": "Bu (⊥ b)", "relative_intensity": 0, "raman_active": false, "kinetic_energy": "O 82%, C 17%", "motion": "turns CO₂ groups"}, {"frequency_cm-1": 602, "symmetry": "Au (∥ b)", "relative_intensity": 0, "raman_active": false, "kinetic_energy": "O 82%, C 17%", "motion": "turns CO₂ groups"}, {"frequency_cm-1": 602, "symmetry": "Ag", "relative_intensity": null, "raman_active": true, "kinetic_energy": "O 82%, C 17%", "motion": "turns CO₂ groups"}, {"frequency_cm-1": 673, "symmetry": "Bu (⊥ b)", "relative_intensity": 10, "raman_active": false, "kinetic_energy": "H 85%", "motion": "turns H₂O groups"}, {"frequency_cm-1": 673, "symmetry": "Au (∥ b)", "relative_intensity": 0, "raman_active": false, "kinetic_energy": "H 87%", "motion": "turns H₂O groups"}, {"frequency_cm-1": 674, "symmetry": "Bg", "relative_intensity": null, "raman_active": true, "kinetic_energy": "H 85%", "motion": "turns H₂O groups"}, {"frequency_cm-1": 676, "symmetry": "Ag", "relative_intensity": null, "raman_active": true, "kinetic_energy": "H 88%", "motion": "turns H₂O groups"}, {"frequency_cm-1": 740, "symmetry": "Bu (⊥ b)", "relative_intensity": 9, "raman_active": false, "kinetic_energy": "H 79%, O 15%", "motion": "turns H₂O groups"}, {"frequency_cm-1": 740, "symmetry": "Au (∥ b)", "relative_intensity": 2, "raman_active": false, "kinetic_energy": "H 74%, O 20%", "motion": "turns H₂O groups"}, {"frequency_cm-1": 745, "symmetry": "Ag", "relative_intensity": null, "raman_active": true, "kinetic_energy": "H 79%", "motion": "turns H₂O groups"}, {"frequency_cm-1": 749, "symmetry": "Bg", "relative_intensity": null, "raman_active": true, "kinetic_energy": "H 78%, O 16%", "motion": "turns H₂O groups"}, {"frequency_cm-1": 793, "symmetry": "Au (∥ b)", "relative_intensity": 55, "raman_active": false, "kinetic_energy": "O 73%"}, {"frequency_cm-1": 800, "symmetry": "Au (∥ b)", "relative_intensity": 10, "raman_active": false, "kinetic_energy": "O 68%, H 21%"}, {"frequency_cm-1": 803, "symmetry": "Ag", "relative_intensity": null, "raman_active": true, "kinetic_energy": "O 55%, H 25%, C 20%", "motion": "bends CO₂ groups"}, {"frequency_cm-1": 805, "symmetry": "Bu (⊥ b)", "relative_intensity": 0, "raman_active": false, "kinetic_energy": "O 57%, H 27%, C 16%"}, {"frequency_cm-1": 814, "symmetry": "Bg", "relative_intensity": null, "raman_active": true, "kinetic_energy": "O 56%, H 27%, C 18%", "motion": "bends CO₂ groups"}, {"frequency_cm-1": 839, "symmetry": "Bu (⊥ b)", "relative_intensity": 9, "raman_active": false, "kinetic_energy": "C 62%, O 25%", "motion": "turns CO₂ groups"}, {"frequency_cm-1": 843, "symmetry": "Bg", "relative_intensity": null, "raman_active": true, "kinetic_energy": "C 78%", "motion": "turns CO₂ groups"}, {"frequency_cm-1": 845, "symmetry": "Ag", "relative_intensity": null, "raman_active": true, "kinetic_energy": "C 82%", "motion": "turns CO₂ groups"}, {"frequency_cm-1": 846, "symmetry": "Au (∥ b)", "relative_intensity": 0, "raman_active": false, "kinetic_energy": "C 86%", "motion": "turns CO₂ groups"}, {"frequency_cm-1": 852, "symmetry": "Bu (⊥ b)", "relative_intensity": 25, "raman_active": false, "kinetic_energy": "O 56%, C 30%"}, {"frequency_cm-1": 870, "symmetry": "Bg", "relative_intensity": null, "raman_active": true, "kinetic_energy": "H 62%, O 24%", "motion": "turns H₂O groups"}, {"frequency_cm-1": 870, "symmetry": "Ag", "relative_intensity": null, "raman_active": true, "kinetic_energy": "H 72%, O 20%", "motion": "turns H₂O groups"}, {"frequency_cm-1": 871, "symmetry": "Au (∥ b)", "relative_intensity": 0, "raman_active": false, "kinetic_energy": "H 87%", "motion": "turns H₂O groups"}, {"frequency_cm-1": 873, "symmetry": "Bu (⊥ b)", "relative_intensity": 6, "raman_active": false, "kinetic_energy": "H 66%, O 29%", "motion": "turns H₂O groups"}, {"frequency_cm-1": 911, "symmetry": "Au (∥ b)", "relative_intensity": 0, "raman_active": false, "kinetic_energy": "O 71%, C 23%", "motion": "bends CO₂ groups"}, {"frequency_cm-1": 914, "symmetry": "Bu (⊥ b)", "relative_intensity": 2, "raman_active": false, "kinetic_energy": "O 71%, C 22%", "motion": "bends CO₂ groups"}, {"frequency_cm-1": 917, "symmetry": "Bg", "relative_intensity": null, "raman_active": true, "kinetic_energy": "O 62%, C 21%, H 17%", "motion": "bends CO₂ groups"}, {"frequency_cm-1": 917, "symmetry": "Ag", "relative_intensity": null, "raman_active": true, "kinetic_energy": "O 66%, C 22%", "motion": "bends CO₂ groups"}, {"frequency_cm-1": 945, "symmetry": "Au (∥ b)", "relative_intensity": 10, "raman_active": false, "kinetic_energy": "O 82%, Mo 17%"}, {"frequency_cm-1": 948, "symmetry": "Ag", "relative_intensity": null, "raman_active": true, "kinetic_energy": "O 82%, Mo 17%"}, {"frequency_cm-1": 951, "symmetry": "Bu (⊥ b)", "relative_intensity": 16, "raman_active": false, "kinetic_energy": "O 81%, Mo 18%"}, {"frequency_cm-1": 960, "symmetry": "Bg", "relative_intensity": null, "raman_active": true, "kinetic_energy": "O 81%, Mo 16%"}, {"frequency_cm-1": 987, "symmetry": "Bg", "relative_intensity": null, "raman_active": true, "kinetic_energy": "O 88%"}, {"frequency_cm-1": 989, "symmetry": "Au (∥ b)", "relative_intensity": 0, "raman_active": false, "kinetic_energy": "O 92%"}, {"frequency_cm-1": 990, "symmetry": "Ag", "relative_intensity": null, "raman_active": true, "kinetic_energy": "O 88%"}, {"frequency_cm-1": 991, "symmetry": "Bu (⊥ b)", "relative_intensity": 18, "raman_active": false, "kinetic_energy": "O 92%"}, {"frequency_cm-1": 1263, "symmetry": "Au (∥ b)", "relative_intensity": 8, "raman_active": false, "kinetic_energy": "C 52%, O 47%", "motion": "stretches C–O"}, {"frequency_cm-1": 1270, "symmetry": "Bg", "relative_intensity": null, "raman_active": true, "kinetic_energy": "C 54%, O 46%", "motion": "stretches C–O"}, {"frequency_cm-1": 1273, "symmetry": "Bu (⊥ b)", "relative_intensity": 7, "raman_active": false, "kinetic_energy": "C 53%, O 47%", "motion": "stretches C–O"}, {"frequency_cm-1": 1274, "symmetry": "Ag", "relative_intensity": null, "raman_active": true, "kinetic_energy": "C 53%, O 47%", "motion": "stretches C–O"}, {"frequency_cm-1": 1395, "symmetry": "Bg", "relative_intensity": null, "raman_active": true, "kinetic_energy": "C 63%, O 36%", "motion": "stretches C–O"}, {"frequency_cm-1": 1395, "symmetry": "Au (∥ b)", "relative_intensity": 2, "raman_active": false, "kinetic_energy": "C 63%, O 37%", "motion": "stretches C–O"}, {"frequency_cm-1": 1398, "symmetry": "Ag", "relative_intensity": null, "raman_active": true, "kinetic_energy": "C 64%, O 36%", "motion": "stretches C–O"}, {"frequency_cm-1": 1403, "symmetry": "Bu (⊥ b)", "relative_intensity": 23, "raman_active": false, "kinetic_energy": "C 63%, O 36%", "motion": "stretches C–O"}, {"frequency_cm-1": 1631, "symmetry": "Ag", "relative_intensity": null, "raman_active": true, "kinetic_energy": "H 86%", "motion": "bends H₂O groups"}, {"frequency_cm-1": 1633, "symmetry": "Bu (⊥ b)", "relative_intensity": 6, "raman_active": false, "kinetic_energy": "H 89%", "motion": "bends H₂O groups"}, {"frequency_cm-1": 1634, "symmetry": "Au (∥ b)", "relative_intensity": 1, "raman_active": false, "kinetic_energy": "H 86%", "motion": "bends H₂O groups"}, {"frequency_cm-1": 1635, "symmetry": "Bg", "relative_intensity": null, "raman_active": true, "kinetic_energy": "H 89%", "motion": "bends H₂O groups"}, {"frequency_cm-1": 1668, "symmetry": "Bg", "relative_intensity": null, "raman_active": true, "kinetic_energy": "C 68%, O 29%", "motion": "stretches C–O antisymmetrically"}, {"frequency_cm-1": 1670, "symmetry": "Ag", "relative_intensity": null, "raman_active": true, "kinetic_energy": "C 66%, O 28%", "motion": "stretches C–O antisymmetrically"}, {"frequency_cm-1": 1686, "symmetry": "Bu (⊥ b)", "relative_intensity": 34, "raman_active": false, "kinetic_energy": "C 70%, O 29%", "motion": "stretches C–O antisymmetrically"}, {"frequency_cm-1": 1687, "symmetry": "Au (∥ b)", "relative_intensity": 7, "raman_active": false, "kinetic_energy": "C 66%, O 28%", "motion": "stretches C–O antisymmetrically"}, {"frequency_cm-1": 1717, "symmetry": "Au (∥ b)", "relative_intensity": 5, "raman_active": false, "kinetic_energy": "C 64%, O 34%", "motion": "stretches C–O antisymmetrically"}, {"frequency_cm-1": 1721, "symmetry": "Bg", "relative_intensity": null, "raman_active": true, "kinetic_energy": "C 64%, O 34%", "motion": "stretches C–O antisymmetrically"}, {"frequency_cm-1": 1733, "symmetry": "Ag", "relative_intensity": null, "raman_active": true, "kinetic_energy": "C 65%, O 33%", "motion": "stretches C–O antisymmetrically"}, {"frequency_cm-1": 1737, "symmetry": "Bu (⊥ b)", "relative_intensity": 67, "raman_active": false, "kinetic_energy": "C 63%, O 33%", "motion": "stretches C–O antisymmetrically"}, {"frequency_cm-1": 3190, "symmetry": "Au (∥ b)", "relative_intensity": 74, "raman_active": false, "kinetic_energy": "H 93%", "motion": "stretches O–H"}, {"frequency_cm-1": 3191, "symmetry": "Ag", "relative_intensity": null, "raman_active": true, "kinetic_energy": "H 94%", "motion": "stretches O–H"}, {"frequency_cm-1": 3191, "symmetry": "Bg", "relative_intensity": null, "raman_active": true, "kinetic_energy": "H 94%", "motion": "stretches O–H"}, {"frequency_cm-1": 3209, "symmetry": "Bu (⊥ b)", "relative_intensity": 69, "raman_active": false, "kinetic_energy": "H 94%", "motion": "stretches O–H"}, {"frequency_cm-1": 3397, "symmetry": "Ag", "relative_intensity": null, "raman_active": true, "kinetic_energy": "H 94%", "motion": "stretches O–H"}, {"frequency_cm-1": 3401, "symmetry": "Bu (⊥ b)", "relative_intensity": 13, "raman_active": false, "kinetic_energy": "H 93%", "motion": "stretches O–H"}, {"frequency_cm-1": 3406, "symmetry": "Au (∥ b)", "relative_intensity": 100, "raman_active": false, "kinetic_energy": "H 94%", "motion": "stretches O–H"}, {"frequency_cm-1": 3435, "symmetry": "Bg", "relative_intensity": null, "raman_active": true, "kinetic_energy": "H 94%", "motion": "stretches O–H"}]}, "structure": {"cell": {"a": 7.388, "b": 14.159, "c": 6.459, "beta": 93.45}, "sites": [["K", "4e", 0.1889, 0.1365, 0.3526], ["Mo", "4e", 0.1029, 0.6083, 0.6274], ["H", "4e", 0.2606, 0.68, 0.2641], ["H", "4e", 0.2799, 0.5664, 0.2543], ["C", "4e", 0.4694, 0.6779, 0.7653], ["C", "4e", 0.4927, 0.5694, 0.754], ["O", "2a", 0, 0, 0], ["O", "4e", 0.0401, 0.198, 0.9515], ["O", "4e", 0.0621, 0.5878, 0.8794], ["O", "4e", 0.213, 0.6199, 0.3129], ["O", "4e", 0.3096, 0.7061, 0.6948], ["O", "4e", 0.3547, 0.5263, 0.6722], ["O", "4e", 0.3641, 0.0341, 0.6758], ["O", "4e", 0.4108, 0.2298, 0.6647]], "relaxed_in": "r²SCAN+U+rVV10 (U = 2.7 eV on Mo)", "starting_structure": "a measured one from the Crystallography Open Database"}, "ground_state": {"method": "r²SCAN+U+rVV10", "program": "dft", "energy_above_hull_meV_per_atom": 94, "magnetic_order": "none"}, "notes_on_the_results": {"notes": ["The Born charges, as means over directions and each element's atoms, are 1.32 for K, 4.91 for Mo, 0.70 for H, 1.50 for C and −1.42 for O. A line's dipole needn't follow from the mean Born charges, since their principal values run from 3.67 to 6.35 for Mo, from 0.17 to 1.61 for H, from 0.41 to 3.16 for C and from −6.15 to −0.46 for O."]}, "run_times": {"this_property": ["r²SCAN+U+rVV10 finite-difference Γ-point phonons with their ground state (54 atoms, 18 k-points): 30 min on 16 vCPUs (Intel Xeon).", "r²SCAN+U DFPT permittivity and Born charges with their ground state (54 atoms, 18 k-points, further k-points of its own for the field's response): 80 s on 16 vCPUs (Intel Xeon).", "Together these used 8.4 vCPU-hours."]}}